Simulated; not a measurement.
{"material": "P4/mmm FePd(001) on P6/mmm YSi₂(10-10)", "family": "joints between two conductors", "design": {"substrate": "YSi2 P6/mmm", "film": "FePd", "fit": 1}, "method": "One abrupt interface between two stoichiometric slabs in vacuum, at 0 K, with the film strained to the substrate. Indices are on the axes of each space group's standard setting. Each crystal was relaxed beforehand in r²SCAN+rVV10 in VASP. The learned potential PET-MAD ranked its faces and endings, and with D3 chose the arrangement, and but for magnetic metals and some other magnets set the film's thinning and inner displacements and each slab's far face, which DFT holds as they are. r²SCAN+rVV10 in our DFT code (PAW, 480 eV, dipole correction) relaxed up to 6 Å on each side of the interface, and the same atoms of each slab alone, for up to three pairs of endings. The values are those of the pair with the highest work of separation less the cost of its two cuts, which is the potential's less what the bare slabs gain in DFT.", "check_against_measurements": {"summary": "The works were compared with published values for 30 pairs. The 6 pairs of solid elements, whose values rest on estimated surface energies, were 0.27 J/m² off (root mean square), but the 24 of a metal on a carbide, nitride or boride, mostly measured as liquid drops and then raised by 28% (the median by which the solid metals' calculated surface energies exceed their liquids' measured surface tensions), were 1.3 J/m² too high on average, and their differences hardly beat predicting none (1.15 against 1.26 J/m²). The work functions of 41 faces, nearly all of elements, were 0.31 eV off, and 0.11 eV too low on average. Works between other compounds, and the distance, are unchecked. About a fifth of the library was added after this comparison: most of its magnets, ordered alloys and semimetals, every crystal of over 24 atoms, and those with Pr, Nd or a noble gas.", "properties": {"work of separation": {"bar": "missed, with an error in a change of 1.18 J/m², against a bar of 0.45 and 1.44 for predicting no change", "least_change_taken_as_resolved": "1.45 J/m²"}, "contact potential": {"bar": "missed, with an error in a change of 0.41 eV, against a bar of 0.30 and 0.82 for predicting no change", "least_change_taken_as_resolved": "0.45 eV"}}}, "warnings": ["r²SCAN often makes a magnetic metal's moments too large, as it may FePd's.", "Nothing tests how far the two crystals would react in time, or whether this interface could be grown. Other faces, endings or oxygen contents can give very different values."], "substrate": {"formula": "YSi2", "space_group": "P6/mmm", "lattice_lengths_A": [4.067, 4.067, 3.975], "face": "(10-10)", "cells_in_the_ending": 1, "outer_planes_before_relaxing": "Si, Y at 1.2 Å, Si at 2.3 Å", "on_the_relaxed_bare_face": "each element's outermost atom lies at a depth of 0.0 Å for Si and 1.1 Å for Y", "bare_work_function_eV": 4.56}, "film": {"formula": "FePd", "space_group": "P4/mmm", "lattice_lengths_A": [2.7, 2.7, 3.721], "face": "(001)", "cells_in_the_ending": 1, "outer_planes_before_relaxing": "Fe, Pd at 1.9 Å", "on_the_relaxed_bare_face": "each element's outermost atom lies at a depth of 0.0 Å for Fe and 1.8 Å for Pd", "note": "The lattice lengths are the unstrained crystal's, and the bare levels the strained film's.", "bare_work_function_eV": 4.48}, "fit": "9 cells of FePd(001) on 4 of YSi₂(10-10), with [010] along [0001], in 64.7 Å² and 120 atoms; the film is strained by +0.4% and −1.8% in the plane and +0.8% along its normal", "values": {"work_of_separation_J_per_m2": 3.2, "shortest_distance_across_A": 2.31, "contact_potential_eV": -0.08}, "standard_errors": {}, "definitions": {"work_of_separation_J_per_m2": "The energy to part the interface into two relaxed slabs, with the film still strained.", "shortest_distance_across_A": "The shortest distance between an atom of the substrate and one of the film.", "contact_potential_eV": "The film's work function less the substrate's, on the bare faces that join."}, "search": ["the learned potential PET-MAD, with D3's dispersion, relaxed 32 placings of 2 pairs of endings, and has a work of separation of 4.56 J/m² for this one", "YSi₂ ends, before relaxing and in one cell of its face, in Si, Y at 1.2 Å, Si at 2.3 Å", "FePd ends, before relaxing and in one cell of its face, in Fe, Pd at 1.9 Å", "the potential has no spin, and was given Cr in place of Fe", "in the search, magnetic FePd kept its bulk's structure throughout"], "other_endings": [], "bonding": "shortest distance across 2.31 Å (Fe–Si, the film's atom first); contacts within 1.17 times their covalent radii and 0.7 Å of both atoms' shortest: Fe–Si 24.7 per nm² at 2.31–2.53 Å, Fe–Y 7.7 per nm² at 3.01–3.17 Å", "magnetism": ["bulk FePd is ferromagnetic, with 3.2 µB on Fe and 3.5 µB for each formula unit, which came lowest from 6 collinear starts in VASP's r²SCAN before it was relaxed, by 87 meV for each magnetic atom; longer and non-collinear orders weren't tried, and the real crystal's may differ", "in our DFT code's spheres, which differ from VASP's, its magnetic atoms nearest the interface have 2.7 to 2.9 µB on Fe, against 3.3 µB on Fe at the bare face; inside the slab they have 3.2 µB on Fe", "with spins started as in the bulk, the joined cell has 121.1 µB, and its parts 125.0"], "moments_of_the_structures_atoms_bohr_magnetons": [-0.0, -0.0, -0.0, 0.0, -0.01, 0.0, 0.0, -0.0, 0.0, -0.0, 0.03, -0.06, -0.0, -0.0, -0.0, 0.0, -0.01, 0.0, -0.0, -0.0, 0.01, -0.0, -0.05, -0.06, -0.0, 0.0, -0.0, 0.0, -0.0, 0.0, 0.0, -0.0, 0.0, -0.0, -0.07, -0.06, -0.0, 0.0, -0.0, 0.0, -0.0, 0.0, -0.0, -0.0, 0.01, -0.0, -0.09, -0.06, 0.28, 3.29, 0.38, 3.23, 0.37, 3.24, 0.38, 2.83, 0.28, 3.29, 0.38, 3.23, 0.36, 3.23, 0.37, 2.89, 0.28, 3.29, 0.38, 3.23, 0.37, 3.23, 0.38, 2.89, 0.28, 3.29, 0.38, 3.23, 0.38, 3.24, 0.34, 2.82, 0.28, 3.29, 0.38, 3.23, 0.38, 3.23, 0.39, 2.89, 0.28, 3.29, 0.38, 3.23, 0.38, 3.23, 0.34, 2.89, 0.28, 3.29, 0.38, 3.23, 0.38, 3.24, 0.34, 2.71, 0.28, 3.29, 0.38, 3.23, 0.38, 3.22, 0.39, 2.86, 0.28, 3.29, 0.38, 3.23, 0.38, 3.22, 0.34, 2.86], "structure": {"cell_A": [[7.951, 0.0, 0.0], [0.0, 8.133, 0.0], [0.0, 0.0, 40.96]], "symbols": "Si Y Si Si Y Si Si Y Si Si Y Si Si Y Si Si Y Si Si Y Si Si Y Si Si Y Si Si Y Si Si Y Si Si Y Si Si Y Si Si Y Si Si Y Si Si Y Si Pd Fe Pd Fe Pd Fe Pd Fe Pd Fe Pd Fe Pd Fe Pd Fe Pd Fe Pd Fe Pd Fe Pd Fe Pd Fe Pd Fe Pd Fe Pd Fe Pd Fe Pd Fe Pd Fe Pd Fe Pd Fe Pd Fe Pd Fe Pd Fe Pd Fe Pd Fe Pd Fe Pd Fe Pd Fe Pd Fe Pd Fe Pd Fe Pd Fe Pd Fe Pd Fe Pd Fe", "substrate_atoms": 48, "positions_from_the_learned_potential_A": [[1.99, 4.06, 6.71], [0.0, 2.03, 7.8], [1.99, 8.13, 8.99], [1.99, 2.03, 10.19], [7.95, 8.13, 11.39], [1.99, 2.03, 12.51], [1.99, 4.07, 13.68], [7.95, 2.06, 14.84], [2.13, 0.01, 15.98], [2.03, 2.03, 17.3], [7.95, 0.01, 17.78], [1.47, 1.51, 19.64], [1.99, 8.13, 6.71], [0.0, 6.1, 7.8], [1.99, 4.06, 8.99], [1.99, 6.1, 10.19], [7.95, 4.07, 11.39], [1.99, 6.1, 12.51], [1.99, 8.13, 13.68], [7.95, 6.08, 14.84], [1.99, 4.07, 16.08], [2.03, 6.11, 17.3], [7.95, 4.07, 18.45], [1.47, 6.64, 19.64], [5.96, 4.06, 6.71], [3.98, 2.03, 7.8], [5.96, 8.13, 8.99], [5.96, 2.03, 10.19], [3.97, 8.13, 11.39], [5.96, 2.03, 12.51], [5.96, 4.07, 13.68], [3.97, 2.1, 14.81], [5.83, 0.0, 15.98], [5.91, 2.03, 17.31], [3.97, 8.13, 18.45], [6.48, 1.51, 19.64], [5.96, 8.13, 6.71], [3.98, 6.1, 7.8], [5.96, 4.06, 8.99], [5.96, 6.1, 10.19], [3.97, 4.07, 11.39], [5.96, 6.1, 12.51], [5.96, 8.13, 13.68], [3.97, 6.05, 14.81], [5.97, 4.07, 16.08], [5.92, 6.11, 17.31], [3.97, 4.07, 18.52], [6.48, 6.64, 19.64], [1.32, 4.08, 34.25], [7.95, 5.43, 32.37], [1.32, 4.08, 30.5], [7.95, 5.43, 28.62], [1.32, 4.08, 26.75], [7.95, 5.43, 24.87], [1.32, 4.08, 23.0], [7.95, 5.43, 21.12], [3.97, 4.08, 34.25], [2.65, 5.43, 32.37], [3.97, 4.08, 30.5], [2.65, 5.43, 28.62], [3.97, 4.08, 26.75], [2.65, 5.43, 24.87], [3.97, 4.08, 23.0], [2.65, 5.43, 21.12], [6.62, 4.08, 34.25], [5.3, 5.43, 32.37], [6.62, 4.08, 30.5], [5.3, 5.43, 28.62], [6.62, 4.08, 26.75], [5.3, 5.43, 24.87], [6.62, 4.08, 23.0], [5.3, 5.43, 21.12], [1.32, 1.37, 34.25], [7.95, 2.72, 32.37], [1.32, 1.37, 30.5], [7.95, 2.72, 28.62], [1.32, 1.37, 26.75], [7.95, 2.72, 24.87], [1.32, 1.37, 23.0], [7.95, 2.72, 21.12], [3.97, 1.37, 34.25], [2.65, 2.72, 32.37], [3.97, 1.37, 30.5], [2.65, 2.72, 28.62], [3.97, 1.37, 26.75], [2.65, 2.72, 24.87], [3.97, 1.37, 23.0], [2.65, 2.72, 21.12], [6.62, 1.37, 34.25], [5.3, 2.72, 32.37], [6.62, 1.37, 30.5], [5.3, 2.72, 28.62], [6.62, 1.37, 26.75], [5.3, 2.72, 24.87], [6.62, 1.37, 23.0], [5.3, 2.72, 21.12], [1.32, 6.79, 34.25], [7.95, 0.01, 32.37], [1.32, 6.79, 30.5], [7.95, 0.01, 28.62], [1.32, 6.79, 26.75], [7.95, 0.01, 24.87], [1.32, 6.79, 23.0], [7.95, 0.01, 21.12], [3.97, 6.79, 34.25], [2.65, 0.01, 32.37], [3.97, 6.79, 30.5], [2.65, 0.01, 28.62], [3.97, 6.79, 26.75], [2.65, 0.01, 24.87], [3.97, 6.79, 23.0], [2.65, 0.01, 21.12], [6.62, 6.79, 34.25], [5.3, 0.01, 32.37], [6.62, 6.79, 30.5], [5.3, 0.01, 28.62], [6.62, 6.79, 26.75], [5.3, 0.01, 24.87], [6.62, 6.79, 23.0], [5.3, 0.01, 21.12]], "relaxed_positions_A": [[1.99, 4.06, 6.71], [0.0, 2.03, 7.8], [1.99, 8.13, 8.99], [1.99, 2.03, 10.19], [7.95, 8.13, 11.39], [1.99, 2.03, 12.51], [1.99, 4.07, 13.68], [7.95, 2.07, 14.8], [2.11, 0.0, 15.98], [2.03, 2.08, 17.37], [7.95, 0.01, 17.81], [1.47, 1.59, 19.66], [1.99, 8.13, 6.71], [0.0, 6.1, 7.8], [1.99, 4.06, 8.99], [1.99, 6.1, 10.19], [7.95, 4.07, 11.39], [1.99, 6.1, 12.51], [1.99, 8.13, 13.68], [7.95, 6.06, 14.8], [2.01, 4.07, 16.05], [2.03, 6.07, 17.37], [7.95, 4.07, 18.39], [1.47, 6.57, 19.66], [5.96, 4.06, 6.71], [3.98, 2.03, 7.8], [5.96, 8.13, 8.99], [5.96, 2.03, 10.19], [3.97, 8.13, 11.39], [5.96, 2.03, 12.51], [5.96, 4.07, 13.68], [3.98, 2.08, 14.78], [5.84, 0.0, 15.98], [5.92, 2.08, 17.37], [3.97, 8.14, 18.39], [6.48, 1.59, 19.66], [5.96, 8.13, 6.71], [3.98, 6.1, 7.8], [5.96, 4.06, 8.99], [5.96, 6.1, 10.19], [3.97, 4.07, 11.39], [5.96, 6.1, 12.51], [5.96, 8.13, 13.68], [3.98, 6.05, 14.78], [5.94, 4.07, 16.05], [5.92, 6.07, 17.37], [3.97, 4.07, 18.43], [6.48, 6.57, 19.66], [1.32, 4.08, 34.22], [7.95, 5.43, 32.35], [1.32, 4.08, 30.47], [7.95, 5.43, 28.6], [1.32, 4.08, 26.72], [7.95, 5.45, 24.86], [1.32, 4.08, 23.03], [7.95, 5.36, 21.16], [3.97, 4.08, 34.22], [2.65, 5.43, 32.35], [3.97, 4.08, 30.47], [2.65, 5.43, 28.6], [3.97, 4.08, 26.72], [2.64, 5.46, 24.86], [3.97, 4.08, 23.06], [2.71, 5.33, 21.16], [6.62, 4.08, 34.22], [5.3, 5.43, 32.35], [6.62, 4.08, 30.47], [5.3, 5.43, 28.6], [6.62, 4.08, 26.72], [5.31, 5.46, 24.86], [6.63, 4.08, 23.03], [5.24, 5.33, 21.16], [1.32, 1.37, 34.22], [7.95, 2.72, 32.35], [1.32, 1.37, 30.47], [7.95, 2.72, 28.6], [1.32, 1.37, 26.72], [7.95, 2.7, 24.86], [1.32, 1.36, 22.98], [7.95, 2.79, 21.16], [3.97, 1.37, 34.22], [2.65, 2.72, 32.35], [3.97, 1.37, 30.47], [2.65, 2.72, 28.6], [3.97, 1.37, 26.72], [2.64, 2.69, 24.86], [3.97, 1.35, 22.96], [2.71, 2.82, 21.16], [6.62, 1.37, 34.22], [5.3, 2.72, 32.35], [6.62, 1.37, 30.47], [5.3, 2.72, 28.6], [6.62, 1.37, 26.72], [5.31, 2.69, 24.86], [6.63, 1.36, 22.98], [5.24, 2.82, 21.16], [1.32, 6.79, 34.22], [7.95, 0.01, 32.35], [1.32, 6.79, 30.47], [7.95, 0.01, 28.6], [1.32, 6.79, 26.72], [7.95, 0.01, 24.85], [1.32, 6.8, 22.97], [7.95, 0.01, 20.98], [3.97, 6.79, 34.22], [2.65, 0.01, 32.35], [3.97, 6.79, 30.47], [2.65, 0.01, 28.6], [3.97, 6.79, 26.72], [2.65, 0.01, 24.85], [3.97, 6.8, 22.96], [2.65, 0.01, 21.09], [6.62, 6.79, 34.22], [5.3, 0.01, 32.35], [6.62, 6.79, 30.47], [5.3, 0.01, 28.6], [6.62, 6.79, 26.72], [5.29, 0.01, 24.85], [6.63, 6.8, 22.98], [5.3, 0.01, 21.09]], "largest_force_eV_per_A": 0.069}, "run_times": ["structure search with the learned potential PET-MAD and D3 (120 atoms): 122 s on 16 vCPUs (Intel Xeon).", "r²SCAN+rVV10 relaxation of a slab in our DFT code, 3 runs (48 to 120 atoms): 42 to 3,189 s each on 16 vCPUs (AMD EPYC, Intel Xeon).", "r²SCAN+rVV10 single point of a slab in our DFT code (120 atoms): 590 s on 60 vCPUs (Intel Xeon).", "r²SCAN+rVV10 single point of a slab in our DFT code, 2 runs (48 to 72 atoms): 35 to 57 s each on 16 vCPUs (AMD EPYC, Intel Xeon)."]}